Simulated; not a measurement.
{"formula": "InGa4S7", "space_group": "Pmn2_1", "property": "vacancy", "of": {"defect": "Ga vacancy", "charge": 0}, "method": {"name": "r²SCAN+rVV10 supercell, relaxed in a fixed cell", "program": "dft", "known_error": "In 25 pure metals the vacancy's energy was 0.3 eV from the measured one on average and up to 1.1 eV off, and five vacancies other than O's in compounds with a gap were 0.2 to 1.1 eV too low; no alloy or metallic compound was checked, and of magnetic compounds only two oxides, whose O vacancies were 0.3 and 0.9 eV too high."}, "notes": ["Only the neutral defect was calculated, though in a crystal with a gap a charged one may cost less.", "An element's sites are numbered in the order in which the structure lists them.", "The remaining notes are on the crystal's structure and ground state.", "r²SCAN+rVV10 can choose the wrong magnetic order, or give one to a crystal that really has none."], "caution": "The crystal's structure or ground state is in some doubt; see the notes after the results.", "structure": {"cell": {"a": 14.892, "b": 6.299, "c": 5.989}, "sites": [["In", "2a", 0, 0.0518, 0], ["Ga", "4b", 0.1234, 0.3447, 0.4802], ["Ga", "4b", 0.2442, 0.8215, 0.4873], ["S", "2a", 0, 0.1445, 0.5688], ["S", "4b", 0.1179, 0.6756, 0.6042], ["S", "4b", 0.1236, 0.3301, 0.0949], ["S", "4b", 0.2522, 0.1721, 0.5986]], "relaxed_in": "r²SCAN+rVV10", "starting_structure": "a calculated one from the Alexandria database"}, "values": {"formation_energy_with_its_atom_put_in_its_element_eV": null, "element_as": null, "change_of_net_moment_muB": null}, "ground_state": {"method": "r²SCAN+rVV10", "program": "dft", "energy_above_hull_meV_per_atom": 83, "magnetic_order": "antiferromagnetic"}, "notes_on_the_results": {"notes": ["Its energy isn't settled. Of the 76 atoms over 5.1 Å away, it moves 6 by more than the 0.5 Å that is allowed. The largest such move is In's 1.29 Å, so the supercell may be too small for it, or the crystal unstable. The crystal itself has a lower form, into which the defect lets it relax. With the atom put back, the supercell of 96 atoms relaxes to 12 meV per atom under the crystal, or 1.13 eV in all. There In has moved furthest, by 3.39 Å, and to within 0.1 Å the space group is Pm. In a supercell of 96 atoms that repeats every 12.0 Å, the calculation gave 2.91 eV for the vacancy on Ga1, against α-Ga (space group Cmce). The vacancy is set against the supercell relaxed without it, which lies 1.13 eV under the undistorted crystal. The cell's net moment changed by 1.00 μB. A lone vacancy's energy in this crystal may be very different, so nothing here counts as a value. A learned potential (PET-OMat) gave DFT its first guess. Eight further starting structures for DFT, on one of the sites, had a new bond between two of the vacancy's anions, or one anion moved into the empty site. Those gave no clearly lower form.", "The remaining notes are on the crystal's structure and ground state.", "Where a spin is spread over several atoms, as here, the gap in r²SCAN+rVV10 was typically about half of HSE06's in our tests."]}, "run_times": {"this_property": ["The learned potential PET-OMat, relaxations of a supercell with a vacancy (95 atoms, 2 defect positions): 3.5 min on 16 vCPUs (AMD EPYC).", "r²SCAN+rVV10 relaxation in a fixed cell, 12 runs (4 k-points, spin-polarised): from 2.9 min (95 atoms, 9 steps) to 11 min (95 atoms, 21 steps) on 16 vCPUs, summing to 63 min.", "r²SCAN+rVV10 single point, 5 runs (spin-polarised): from 22 s (48 atoms, 8 k-points) to 6.0 min (95 atoms, 24 k-points) on 16 vCPUs, summing to 15 min.", "Together these used 21 vCPU-hours.", "Its runs, timed or not, include those on the perfect crystal, but not any shared ones behind its element's energy."]}}